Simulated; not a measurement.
{"formula": "Rb2HgF8", "space_group": "C2/m", "property": "effective masses", "method": {"name": "r²SCAN without spin–orbit coupling or phonons, as the bare bands' conductivity masses, averaged over each edge's carriers at 300 K", "program": "The DFT code and BoltzTraP2 26.3.1"}, "notes": ["A carrier's mass is the harmonic mean over directions.", "The distance to the next band is the least at one k-point, among the states within 0.1 eV of the edge.", "The masses are averaged over magnetic domains.", "Spin–orbit coupling on its heavy atoms can change the masses markedly.", "The moments are held in their order, which a real crystal may have lost at 300 K. Another order, even of nearly the same energy, can halve or double a heavy mass.", "Values are capped at 50 mₑ. A heavier mass is only rough, and the interpolation's noise can make it far too light.", "The remaining notes are on the crystal's structure and ground state.", "r²SCAN can choose the wrong magnetic order, or give one to a crystal that really has none."], "caution": "Some of these results are doubtful; see the notes after them.", "structure": {"cell": {"a": 10.808, "b": 6.105, "c": 6.968, "beta": 117.57}, "sites": [["Rb", "4i", 0.2634, 0, 0.7498], ["Hg", "2a", 0, 0, 0], ["F", "4i", 0.1802, 0, 0.2979], ["F", "4i", 0.4262, 0, 0.4545], ["F", "8j", 0.0807, 0.2395, 0.8802]], "relaxed_in": "r²SCAN", "starting_structure": "a calculated one from the Alexandria database"}, "values": {"electron_mass_mₑ": "over 50", "electron_masses_by_direction_mₑ": {"at 4° from a": "over 50", "along b": "over 50", "at 4° from the normal to the ab plane": "over 50"}, "electron_density_of_states_mass_mₑ": 24, "effective_density_of_conduction_states_at_300_K_per_cm3": 2.9e+21, "distance_to_the_next_conduction_band_of_its_spin_eV": 0.29, "hole_mass_mₑ": "over 50", "hole_masses_by_direction_mₑ": {"along b": "over 50", "at 3° from a": "over 50", "at 3° from the normal to the ab plane": "over 50"}, "hole_density_of_states_mass_mₑ": 27, "effective_density_of_valence_states_at_300_K_per_cm3": 3.5e+21, "distance_to_the_next_valence_band_of_its_spin_eV": 0.26}, "ground_state": {"method": "r²SCAN", "program": "dft", "energy_above_hull_meV_per_atom": 28, "magnetic_order": "antiferromagnetic"}, "notes_on_the_results": {"notes": ["Electrons: 84 mₑ at 4° from a, 260 along b and 1400 at 4° from the normal to the ab plane, with a harmonic mean of 180. Their density-of-states mass, with all bands and valleys, is 23.8 mₑ. At the edge's own wavevector, the next band of its spin lies 0.33 eV higher. Among the states within 0.1 eV of the edge, that vertical distance falls to about 0.29 eV.", "Holes: 350 mₑ along b, 820 at 3° from a and 6900 at 3° from the normal to the ab plane, with a harmonic mean of 720. Their density-of-states mass, with all bands and valleys, is 27.0 mₑ. At the edge's own wavevector, the next band of its spin lies 0.29 eV lower. Among the states within 0.1 eV of the edge, that vertical distance falls to about 0.26 eV.", "The gap of these bands, 1.06 eV, is well under HSE06's, 2.43, so their edges may be other states than the real ones, or have other shapes.", "The magnetic cell is twice as large as the crystal's primitive cell. That folds the bands, so the next band can be the same one, brought from another wavevector.", "The remaining notes are on the crystal's structure and ground state.", "At its size, the gap in r²SCAN is typically 20 to 40% too narrow, by our tests, and can be under half the real one."], "on_the_method": {"known_error": "We have no test on magnets or on bands as narrow as its electrons' and holes', whose masses depend strongly on the functional, and whose real carriers often hop as small polarons."}}, "run_times": {"this_property": ["r²SCAN single point with band energies, 4 runs (22 atoms, 108 k-points, spin-polarised): from 26 s (bands at 36 k-points) to 1.8 min (bands at 320 k-points) on 16 vCPUs (Intel Xeon), summing to 4.2 min.", "BoltzTraP2, band interpolation and Boltzmann transport (22 atoms, 8 bands, 74 irreducible k-points): 5 s on 4 vCPUs (Intel Xeon).", "Together these used 67 vCPU-minutes."]}}